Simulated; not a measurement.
{"formula": "Pd2Au2Zn7", "space_group": "C2/m", "property": "optical response and colour of a metal", "method": {"name": "r²SCAN", "program": "dft", "known_error": "In our tests on 21 metals, its reflectance near 633 nm missed the measured one by 4 percentage points in the median, but by 19 to 28 in copper, TiN and AuAl₂, and in an earlier test by 38 in VN."}, "notes": ["The spectrum is that of independent particles, without local fields or spin–orbit coupling. The free electrons' damping isn't calculated, but taken as 0.1 eV. The transitions between bands are smeared by 0.1 eV, and their lifetimes, which would smooth peaks and dips, are left out.", "A reflectance is a flat surface's at normal incidence, and the colour is that of its mirror reflection in daylight. They and ε are means over polarisations. The film is free-standing and has that mean ε, and the sunlight is AM1.5G. The sphere is far smaller than the wavelength, and a value for a range is a mean over photon energy.", "The lowest plasmon is taken as the first energy at which ε₁ rises through zero with an ε₂ under 2, or under 5 if that zero is sharp."], "values": {"unscreened_plasma_energy_of_free_electrons_eV": 6.35, "least_unscreened_plasma_energy_over_polarisations_eV": 5.36, "polarisation_of_plasmon_and_onset": "in the direction in which the crystal conducts best", "lowest_plasmon_eV": null, "interband_onset_eV": null, "reflectance_percent": {"450 nm": 64, "550 nm": 66, "633 nm": 73, "650 nm": 74}, "permittivity_at_633_nm": {"ε1": -15, "ε2": 14}, "interband_ε2": {"0.5 eV": 65, "0.75 eV": 51, "1 eV": 54, "1.25 eV": 34, "1.5 eV": 25, "2 eV": 14, "3 eV": 9.7, "5 eV": 4.9}, "plasmonic_quality_−ε1/ε2_at_633_nm": 1.0, "colour_CIELAB": {"L*": 85, "a*": 3, "b*": 3, "C*": 4}, "sunlight_absorbed_by_an_opaque_piece_percent": 26, "daylight_through_a_10_nm_film_percent": 27, "width_of_hyperbolic_range_eV": 0.0, "absorption_of_a_small_sphere_in_water_um2_per_um3": {"400 to 700 nm": 17, "700 to 1350 nm": 2.7}, "mean_interband_ε2_from_800_to_2500_nm": 44}, "structure": {"cell": {"a": 9.273, "b": 7.851, "c": 4.753, "beta": 98.86}, "sites": [["Pd", "4i", 0.2516, 0, 0.2966], ["Au", "4g", 0, 0.1914, 0], ["Zn", "2c", 0, 0, 0.5], ["Zn", "4i", 0.473, 0, 0.7379], ["Zn", "8j", 0.2386, 0.1723, 0.7564]], "relaxed_in": "r²SCAN", "starting_structure": "a calculated one from the Alexandria database"}, "ground_state": {"method": "r²SCAN", "program": "dft", "energy_above_hull_meV_per_atom": 94, "magnetic_order": "none"}, "notes_on_the_results": {"notes": ["The free electrons' plasma energy is 6.35 eV (7.5 at 40° from c, 6.1 along b and 5.4 at 49° from a). The plasmon is given for light polarised in the direction in which the crystal conducts best. That polarisation's ε₁ first rises through zero at 9.92 eV, but with an ε₂ of 2.0 that is too damped to count as a plasmon. With such a loss a zero counts only if its width is under a fifth of its energy, and this one's width is more than that energy. That polarisation has no plasmon up to 24 eV.", "For light polarised in the direction in which the crystal conducts best, the ε₂ of the transitions between bands is already over 1 at 0.3 eV, the lowest energy that is looked at, so no onset is given.", "At 633 nm, by axis, ε is −17 + 13i along b, −17 + 13i at 38° from c and −9.7 + 17i at 47° from a. Depending on the polarisation, the reflectance runs from 65 to 77%, a contrast of 11 points by the unrounded values.", "The absorption of a small sphere of it in water has no strong, clear peak between 0.5 and 5 eV, but rises to 104 μm² per μm³ by 5 eV. The sphere's plasmon needs ε₁ near −3.5 and a small ε₂."]}, "run_times": {"this_property": ["r²SCAN single point with independent-particle optics (11 atoms, 384 k-points, 96-point k-mesh for the optics, 143 bands, k·p interpolation between the k-points): 51 s on 16 vCPUs (Intel Xeon)."]}}